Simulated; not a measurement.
{"formula": "ZrFeCoSn", "space_group": "F-43m", "property": "orbital make-up of the electronic states", "method": {"name": "r²SCAN, with Löwdin's projections of the states", "program": "our DFT code", "known_error": "In our tests on 61 crystals, our DFT code and VASP agreed within 0.05 eV on a centre and 1 point on a share nine times in ten, but another choice of orbitals often changes a share by 10 to 60% of itself, and typically moves a centre by 0.1 eV, or by 0.3 for an early metal's d and 0.7 for a metal's p."}, "notes": ["Our DFT code projects the states on free atoms' orbitals, made orthogonal by Löwdin's method, and our own script averages over energy, so counts and shares are approximate.", "A shell's centre is the mean energy of the middle 80% of its filled states, over all its element's atoms, and its marks are the means around their 10% and 90% points. Its count includes its share of the bonds, so a formally empty shell has one too.", "Energies are from the Fermi level, and states are counted down to −12 eV, or −17 for Zr 4d, Sn 5s and Sn 5p. A shell may have gaps between its marks, so its centre is a mean and needn't be a level. Weight in a distant band can pull a mark far out, and the centre too.", "Densities of states are of both spins, and are converged to about 5%, except beside narrow peaks and in dips. Those at the Fermi level are averaged over about 0.1 eV, so beside a steep edge they take in its tail.", "The rest of the states lies in shells that aren't named, such as most elements' outer s, or in no orbital, as between the atoms. Most metals' empty p shells aren't projected on, so their neighbours' counts and shares take in part of that weight.", "These states are calculated without spin–orbit coupling, which would split Sn 5p.", "The remaining notes are on the crystal's structure and ground state.", "r²SCAN puts the magnetic metals Cr, Fe and Co too low in energy beside many of their compounds, so one that has been made can seem unstable, most of all where that element is among its competing phases.", "r²SCAN can give a metal moments that are too large, or that the real one lacks, and can choose the wrong order."], "caution": "The crystal's structure or ground state is in some doubt; see the notes after the results.", "structure": {"cell": {"a": 6.298}, "sites": [["Zr", "4a", 0, 0, 0], ["Fe", "4c", 0.25, 0.25, 0.25], ["Co", "4d", 0.75, 0.75, 0.75], ["Sn", "4b", 0.5, 0.5, 0.5]], "relaxed_in": "r²SCAN", "starting_structure": "a calculated one from the Open Quantum Materials Database"}, "values": {"filled_shells": {"Zr 4d": {"electrons_per_atom": 3.3, "centre_eV": -2.55, "lower_mark_eV": -5.7, "upper_mark_eV": -0.8}, "Fe 3d": {"electrons_per_atom": 7.0, "centre_eV": -1.75, "lower_mark_eV": -3.5, "upper_mark_eV": -0.6}, "Co 3d": {"electrons_per_atom": 7.9, "centre_eV": -2.25, "lower_mark_eV": -3.8, "upper_mark_eV": -1.0}, "Sn 5s": {"electrons_per_atom": 1.3, "centre_eV": -8.77, "lower_mark_eV": -9.8, "upper_mark_eV": -5.6}, "Sn 5p": {"electrons_per_atom": 3.1, "centre_eV": -3.85, "lower_mark_eV": -5.6, "upper_mark_eV": -1.5}}, "states_at_the_fermi_level_per_eV_per_atom": 0.34, "mean_states_per_eV_per_atom_in_ranges_from_the_fermi_level": {"−1.5 to 0 eV": 1.09, "−0.3 to 0 eV": 0.42, "0 to 0.3 eV": 0.34, "0 to 1.5 eV": 0.44}, "shares_at_the_fermi_level_percent": {"Fe 3d": 35, "Co 3d": 28, "Zr 4d": 17, "Sn 5p": 9, "Sn 5s": 1, "the rest": 10}, "states_at_the_fermi_level_per_eV_per_atom_of_its_element": {"Zr 4d": 0.23, "Fe 3d": 0.47, "Co 3d": 0.38, "Sn 5s": 0.009, "Sn 5p": 0.13}}, "ground_state": {"method": "r²SCAN", "program": "our DFT code", "energy_above_hull_meV_per_atom": 169, "magnetic_order": "antiferromagnetic"}, "notes_on_the_results": {"notes": ["Within 1.5 eV of the Fermi level the density of states, per eV and atom and averaged over about 0.1 eV, is highest (2.03) at the lower end of that range. Within 1.5 eV of the Fermi level it is lowest (0.32) at +0.95 eV.", "The remaining notes are on the crystal's structure and ground state.", "In its magnetic order, a distortion strains the crystal by up to 2.0%, which is averaged out in the structure that is given."]}, "run_times": {"this_property": ["Our DFT code, r²SCAN single point with density of states (8 atoms, 384 k-points, 2,475-point k-mesh for the density of states, spin-polarised): 39 s on 16 vCPUs (AMD EPYC)."]}}